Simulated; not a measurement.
{"formula": "Ba8Pt5", "space_group": "Amm2", "property": "plasma frequency and Fermi velocity", "method": {"name": "r²SCAN", "program": "The DFT code and BoltzTraP2 26.3.1", "known_error": "In our tests on 28 metals, its plasma frequencies missed the measured ones by 13% in the median and were mostly too high, most of all in the magnets Fe and FeSn, at 1.7 and 2.6 times the measured."}, "notes": ["BoltzTraP2 interpolated the bands from 231 irreducible k-points. The sums over the Fermi surface are at 300 K, without spin–orbit coupling. The plasma frequency is Drude's, unscreened. All electrons are taken to have one mean free path λ, which isn't calculated. Correlations that make electrons heavier are left out."], "values": {"plasma_frequency_eV": 1.7, "rms_fermi_velocity_1e5_m_per_s": 3.15, "resistivity_times_mean_free_path_1e-16_ohm_m2": 56.7, "lowest_plasma_frequency_eV": 1.58, "highest_plasma_frequency_eV": 1.78, "resistivity_times_mean_free_path_along_best_axis_1e-16_ohm_m2": 49.2, "resistivity_times_mean_free_path_along_worst_axis_1e-16_ohm_m2": 67.8}, "structure": {"cell": {"a": 4.497, "b": 23.111, "c": 8.771}, "sites": [["Ba", "2a", 0, 0, 0], ["Ba", "2b", 0.5, 0, 0.3779], ["Ba", "4d", 0, 0.1037, 0.6459], ["Ba", "4d", 0, 0.2269, 0.3784], ["Ba", "4e", 0.5, 0.1484, 0.0665], ["Pt", "2b", 0.5, 0, 0.7433], ["Pt", "4d", 0, 0.0936, 0.2654], ["Pt", "4e", 0.5, 0.2141, 0.674]], "relaxed_in": "r²SCAN", "starting_structure": "a calculated one from the Open Quantum Materials Database"}, "ground_state": {"method": "r²SCAN", "program": "dft", "energy_above_hull_meV_per_atom": 47, "magnetic_order": "none"}, "notes_on_the_results": {"notes": ["The plasma frequency is 1.78 eV along a, 1.74 along c and 1.58 along b, with a root mean square of 1.70. On their own k-mesh, these sums have 0.39 states per eV and atom at the Fermi level.", "The resistivity times λ is 49.2 × 10⁻¹⁶ Ω m² along a, 56.0 along c and 67.8 along b, with a harmonic mean of 56.7."]}, "run_times": {"this_property": ["r²SCAN single point with band energies, 5 runs (13 atoms, 112 k-points): from 17 s (bands at 44 k-points) to 81 s (bands at 320 k-points) on 16 vCPUs (AMD EPYC), summing to 4.3 min.", "BoltzTraP2, band interpolation and Boltzmann transport, 3 runs (13 atoms, 6 bands): from 2 s (44 irreducible k-points) to 3 s (231 irreducible k-points) on 4 vCPUs (Intel Xeon), summing to 7 s.", "Together these used 70 vCPU-minutes."]}}